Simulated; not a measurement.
{"material": "amorphous Ge₆Se₄₉Te₄₅", "nominal_atomic_percent": {"Ge": 6.0, "Se": 49.0, "Te": 45.0}, "how_its_cells_were_made": "A learned potential (a NEP) cooled 6 melts of about 100 atoms (starting temperature 1200 K) at 0.7 K/ps, under 0.3 GPa, and another, PET-MAD, annealed them. VASP, in r²SCAN+rVV10 without spin, then relaxed each glass's atoms and volume at 0 K. The melts were cooled under a load, which was chosen to bring six trial glasses near their measured densities. So fast a quench leaves more disorder than a real glass has, and the composition may really crystallise or unmix.", "cell": "Number 1 of 6. One cell's values scatter about the glass's.", "atoms_in_the_cell": {"Ge": 6, "Se": 49, "Te": 45}, "structure": {"method": "A learned potential's quench, last relaxed in r²SCAN+rVV10 by our DFT code.", "cubic_cell_side_angstrom": 14.888, "positions_angstrom": {"Ge": [[10.95, 11.96, 12.75], [8.17, 10.04, 12.24], [5.04, 9.44, 11.99], [14.15, 1.09, 11.39], [14.71, 4.75, 10.46], [2.15, 7.31, 10.97]], "Se": [[11.98, 4.07, 4.36], [14.13, 13.73, 10.61], [13.07, 14.22, 3.08], [8.0, 2.45, 13.23], [9.28, 10.93, 14.13], [6.79, 14.5, 14.24], [13.53, 0.63, 5.07], [8.19, 1.9, 9.39], [6.05, 4.15, 3.08], [9.48, 13.39, 11.49], [6.07, 5.33, 14.65], [9.18, 12.85, 1.95], [13.39, 6.48, 0.45], [14.35, 2.56, 9.5], [3.86, 10.21, 2.69], [4.53, 13.77, 2.33], [8.9, 10.5, 4.31], [12.7, 5.99, 9.98], [6.07, 4.67, 10.61], [10.03, 12.8, 9.31], [9.34, 7.7, 7.11], [1.49, 7.36, 2.09], [1.65, 10.69, 3.07], [4.06, 8.41, 10.07], [6.86, 8.17, 12.93], [14.56, 10.61, 7.6], [1.6, 5.73, 9.24], [12.69, 13.02, 13.9], [8.11, 1.22, 3.76], [0.21, 5.22, 12.8], [2.48, 5.88, 12.85], [11.79, 10.17, 11.47], [4.78, 0.71, 11.8], [4.41, 7.29, 5.72], [0.56, 5.02, 4.93], [7.14, 4.8, 6.74], [2.84, 4.5, 1.17], [0.12, 8.22, 0.33], [11.98, 1.19, 12.35], [3.31, 9.94, 13.55], [1.09, 1.42, 12.86], [1.08, 10.77, 10.48], [8.85, 3.65, 2.04], [9.26, 7.39, 0.61], [9.73, 9.5, 10.47], [0.32, 8.83, 11.47], [6.34, 11.36, 11.43], [11.73, 12.04, 5.2], [7.29, 8.79, 3.94]], "Te": [[5.59, 3.1, 12.94], [11.81, 3.58, 13.18], [2.74, 1.85, 10.88], [10.03, 3.57, 9.83], [7.33, 8.07, 8.61], [9.65, 5.03, 3.97], [12.28, 5.1, 7.61], [2.54, 12.0, 12.31], [12.03, 3.16, 1.01], [8.31, 13.74, 4.41], [13.2, 6.64, 3.03], [3.06, 11.47, 6.82], [11.35, 1.79, 5.59], [5.83, 14.03, 9.16], [4.56, 5.18, 7.06], [10.27, 10.19, 6.67], [14.11, 6.8, 6.29], [2.84, 2.0, 4.4], [7.29, 8.79, 1.4], [0.1, 0.12, 1.56], [1.17, 2.96, 6.49], [3.89, 7.74, 1.52], [5.66, 12.54, 0.37], [8.54, 5.04, 14.5], [8.32, 5.58, 10.97], [0.71, 11.65, 0.8], [13.12, 10.24, 4.07], [9.15, 14.83, 0.53], [5.68, 9.58, 6.94], [1.57, 9.15, 6.49], [4.68, 0.99, 7.5], [5.56, 1.63, 2.39], [7.74, 2.36, 6.85], [1.74, 13.57, 5.43], [11.06, 0.03, 8.34], [11.11, 8.36, 3.5], [5.65, 12.92, 4.73], [12.62, 9.07, 7.98], [12.83, 11.42, 1.16], [3.66, 4.63, 3.84], [14.67, 2.89, 1.57], [7.02, 12.2, 7.36], [13.68, 14.07, 8.09], [2.03, 0.13, 7.81], [3.42, 2.14, 0.49]]}}, "density": {"method": "The volume that VASP's r²SCAN+rVV10 gave after the learned potential's quench.", "known_error": "It was about 4% under the measured density in 32 chalcogenide glasses and films.", "g_per_cm3": 5.06}, "thermal_conductivity": {"method": "Calculated by the harmonic theory of Allen and Feldman, in r²SCAN+rVV10 without spin, by our plane-wave PAW DFT code. That relaxed the cell's atoms again at its volume, to 0.003 eV/Å, and found its force constants by perturbation theory, at 300 eV and Γ. They were interpolated to 4×4×4 wavevectors. The long-ranged forces of the Born charges are left out in this cell, where the filled and empty levels at that k-point, which may be a defect's, lie within 0.5 eV, and the levels there are smeared by 0.05 eV. A mode's diffusivity sums its couplings to the others by the heat flux, and we gave that sum's delta function a Gaussian's standard deviation of 0.29 meV, which is four spacings of the lower half of the modes. The modes have Bose–Einstein statistics, and the structure is frozen at every temperature. Anharmonicity, the long free paths of sound waves, any electrons' heat and a film's interfaces are left out.", "known_error": "It usually reads low, and it failed its check on changes. For about 35 chalcogenide glasses and films at room temperature, it gave a median of about 0.75 of the measured value, and 0.6 to 1.15 for eight in ten. Most bulk selenides read about 0.7, as did Ge₂Sb₂Te₅, the best-measured film, while one laboratory's films and two Te-rich glasses mostly read high. It followed the changes among bulk Ge–Ga–Se glasses, but among like tellurides it did worse than assuming none. Other temperatures are unchecked, and many such glasses soften or crystallise below 600 K.", "at_300_k_w_per_m_k": 0.128, "along_x_y_and_z_at_300_k_w_per_m_k": [0.128, 0.131, 0.125], "by_temperature_w_per_m_k": {"100 K": 0.122, "150 K": 0.126, "200 K": 0.127, "250 K": 0.128, "300 K": 0.128, "400 K": 0.129, "500 K": 0.129, "600 K": 0.129}}, "run_times": ["r²SCAN+rVV10 relaxation, perturbation theory and Allen–Feldman sums in our DFT code (100 atoms): 2,954 s on 16 vCPUs (AMD EPYC)."]}